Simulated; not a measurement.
{"formula": "NiRuRh4", "space_group": "Pmmm", "property": "relaxed structure and formation energy", "method": {"name": "r²SCAN", "program": "dft", "known_error": "On magnetic metals in our tests, it missed measured formation enthalpies by 0.08 eV per atom and volumes by 2% on average. Its competing phases and elements may have used any of our builds. Put on one zero, their energies agreed within 0.13 meV per atom in nine of ten, but about one magnetic run in fifty ended in another state."}, "notes": ["A learned potential took the relaxation's first steps, and DFT finished it. No distortion of lower symmetry was looked for, except any that an order of spins or orbitals brings, so the crystal may be unstable against one.", "The hull is built from a list of measured and predicted phases of these elements, in the same method. Most of those were relaxed by a learned potential and then loosely by DFT, which in a few left the potential's cell as it was.", "In our tests the cohesive energies of 22 transition metals missed by 0.4 eV per atom on average, and a compound carries its elements' errors in proportion.", "The states at the Fermi level are averaged over about 0.1 eV.", "A label such as Rh1 counts that element's sites, in the structure's order.", "The formation energy is relative to ferromagnetic fcc Ni, hcp Ru and fcc Rh.", "Our list of phases has no other structure of this formula, so none was compared.", "r²SCAN can give a metal moments that are too large, or that the real one lacks, and can choose the wrong order."], "caution": "Some of these results are doubtful; see the notes after them.", "structure": {"cell": {"a": 2.664, "b": 3.769, "c": 7.936}, "sites": [["Ni", "1a", 0, 0, 0], ["Ru", "1h", 0.5, 0.5, 0.5], ["Rh", "2q", 0, 0, 0.3321], ["Rh", "2t", 0.5, 0.5, 0.1617]], "relaxed_in": "r²SCAN", "before_relaxation": {"source": "a calculated one from the Alexandria database", "space_group": "Pmmm", "cell": {"a": 2.703, "b": 3.784, "c": 8.053}, "sites": [["Ni", "1a", 0, 0, 0], ["Ru", "1h", 0.5, 0.5, 0.5], ["Rh", "2q", 0, 0, 0.3325], ["Rh", "2t", 0.5, 0.5, 0.1616]]}}, "values": {"formation_energy_eV_per_atom": 0.049, "energy_above_hull_meV_per_atom": 52, "cohesive_energy_eV_per_atom": 5.4, "band_gap_eV": 0.0, "states_at_fermi_level_per_eV_per_atom": 1.18, "unenhanced_sommerfeld_coefficient_mJ_per_K2_per_mol_of_atoms": 2.78, "density_g_per_cm3": 11.91, "volume_Å3_per_atom": 13.28, "magnetic_order": "antiferromagnetic", "kind_of_order_is_decided_in_this_method": false, "net_moment_μB_per_formula_unit": 0.0, "dimensions_of_bonding": 3, "is_polar": false, "nearest_neighbours_Å": {"Rh–Rh": 2.57, "Ni–Rh": 2.64, "Ru–Ru": 2.66}, "neighbours": {"Ni": "10 Rh at 2.64 Å and 2 Ni at 2.66 Å [cuboctahedron]", "Ru": "2 Ru at 2.66 Å and 10 Rh (8 at 2.66 and 2 at 2.69 Å) [cuboctahedron]", "Rh1": "1 Ni at 2.64 Å, 7 Rh (2 at 2.66 and 5 at 2.67 Å) and 4 Ru at 2.66 Å [cuboctahedron]", "Rh2": "7 Rh (1 at 2.57, 2 at 2.66 and 4 at 2.67 Å), 4 Ni at 2.64 Å and 1 Ru at 2.69 Å [cuboctahedron]"}, "lowest_mixture_of_other_formulas": [{"formula": "RuRh8", "space_group": "I4/mmm", "share_of_atoms": 0.589, "formation_energy_eV_per_atom": -0.002, "structure_is_from": "Alexandria"}, {"formula": "Ni4Rh", "space_group": "I4/m", "share_of_atoms": 0.208, "formation_energy_eV_per_atom": -0.002, "structure_is_from": "Alexandria"}, {"formula": "RuRh", "space_group": "P-3m1", "share_of_atoms": 0.202, "formation_energy_eV_per_atom": -0.008, "structure_is_from": "Alexandria"}], "energy_above_that_mixture_meV_per_atom": 52}, "notes_on_the_results": {"notes": ["The magnetic order is undecided, since the lowest states are too close to rank with confidence."]}, "run_times": {"relaxation_and_ground_state": ["The learned potential PET-OMat, first guess at the structure, which DFT may not use (6 atoms): 9 s on 4 vCPUs (AMD EPYC).", "r²SCAN single point, 10 runs (6 atoms): from 11 s (120 k-points, spin-polarised) to 45 s (1,120 k-points, spin-polarised) on 4 vCPUs (AMD EPYC), summing to 3.9 min.", "r²SCAN single point, 16 runs (spin-polarised): from 9 s (12 atoms, 288 k-points, light settings) to 49 s (24 atoms, 192 k-points, light settings) on 16 vCPUs (AMD EPYC), summing to 4.8 min.", "r²SCAN relaxation, 2 runs (spin-polarised): 12 s (6 atoms, 480 k-points, 5 steps) and 32 s (12 atoms, 560 k-points, 4 steps) on 16 vCPUs (AMD EPYC).", "r²SCAN single point with band energies (12 atoms, 560 k-points, bands at 264 k-points, spin-polarised): 44 s on 16 vCPUs (AMD EPYC).", "Together these used 1.9 vCPU-hours."]}}